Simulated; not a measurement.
{"subject": "A step of wet etching: the Si–O bond of Si(OSiH₃)(OH)₂–OSiH₃, attacked in water by water, with 2 further water molecules", "context": "The cluster is a free molecule that stands for one site of SiO₂, with no lattice to hold it. The etchant is met in rinses and every aqueous bath. Clusters and etchants are crossed systematically, so this needn't be a workable etch, and one step's rate isn't a film's etch rate.", "cluster_smiles": "O[Si:1](O)(O[SiH3])[O:2][SiH3]", "etchant_smiles": "[OH2:3]", "numbered_atoms": "1 is the centre, 2 leaves it, and 3 or an atom like it attacks. Protons on N, O, S and halogens are free to move, so the names are of the starting forms.", "total_charge": 0, "method": {"search": "A learned potential (OrbMol-v2), with a correction for the solvent that we fitted to DFT, searched at random for the complexes, intermediates and saddles, with protons passing directly or by way of the other molecules. It kept only paths on which the named etchant breaks the named bond, though a water may bind the centre too, and which leave the cluster's other bonds whole. So an attack by another of the molecules, on another bond or on a capping group may be faster. Most of that search ran on a quicker network that we taught to copy the potential, which then refined the lowest. All structures are closed shells, so no path by way of radicals, or of the solid's own electrons and holes, was searched.", "structures_and_vibrations": "B3LYP-D4 in PySCF, in a C-PCM continuum of water with SMD's radii (but at least 2 Å for metals), then converged the lowest candidates, followed each saddle downhill to both its ends by relaxations in short steps, and gave the vibrations, by differences of its forces. Its basis is def2-SVP on H to F, and def2-TZVP on heavier atoms without the main groups' f functions, with diffuse functions on N, chalcogens and halogens. Every structure, vibration and energy here is from DFT or beyond. ", "energies": "Final energies are single points by PySCF, in the def2-TZVPD basis with density fitting, in SMD's continuum of water at 25 °C, with SMD18's radii for Br and I and at least 2 Å for each metal. Elements past Kr have def2's scalar-relativistic core potentials, and there is no other relativity, no spin–orbit coupling and no counterpoise correction. The second continuum is C-PCM, with 1.2 times the van der Waals radii (1.32 Å for H, and at least 2.4 Å for metals) and no surface tensions. The values in a vacuum are on the same structures. There most ions with two or more negative charges don't bind their last electrons, which only the basis holds in. CCSD(T) is a composite estimate of its basis limit in a vacuum, with ωB97M-V's solvation energy added: Hartree–Fock in quadruple zeta, MP2's correlation extrapolated from triple and quadruple zeta (both by PySCF), and Psi4's DLPNO-CCSD(T) less its local MP2 in triple zeta, with its normal cut-offs, but for a tight one on pairs and looser ones on triples. The bases are jun-cc-pV(n+d)Z for H, B to F and Al to Cl, cc-pwCVnZ for the d block, and aug-cc-pwCVnZ less its highest diffuse shell for the heavier p block, with core potentials from Cu on. The d block's outer cores and the heavier p block's d shells are correlated, and other cores are frozen. On 14 small reactions of ours, the local approximation was 0.014 eV (0.6% of their mean size) from canonical CCSD(T) on average, and at most 0.04 eV (3%), and bound every complex a little too weakly.", "charges_and_bond_orders": "Charges, Wiberg's bond orders (both in intrinsic atomic orbitals) and frontier levels are ωB97M-V's in SMD. Atoms are numbered by their lines in that point's own structure, and angles are in degrees.", "free_energies": "A free energy adds to each method's energy the zero-point and thermal terms of a rigid rotor and harmonic oscillator, with Grimme's free-rotor entropy for soft modes, at 1 mol/L. Each state is the lowest arrangement that was found for it, with no symmetry number or entropy of conformers, so values are for one bond. Changes of conformer and of hydrogen bonds, the moves of protons away from an intermediate's centre or within the reactants' and products' complexes, and a metal's uptake of water are all taken to be fast.", "barriers_and_rates": "The barrier is the largest rise in free energy along the path, from the separate reactants, their complex, or any intermediate that is reached before that rise's top. B3LYP-D4, with estimated thermal terms, judges which minima off the path are so reached. But where such a minimum seemed deep enough to raise the barrier, and its way in lay within about 30 kJ/mol of that top, ωB97M-V at 25 °C settles it for all methods. Every method's barrier is along the path that is lowest by ωB97M-V, which needn't be its own lowest. Rates are Eyring's, with no tunnelling or recrossing. The continuum is that of pure water at 25 °C at every temperature, which is a rough stand-in for a hot or concentrated bath, and its own entropy is counted in the energy. Bringing molecules together costs a gas's entropy here, so a barrier from the separate reactants probably grows too fast with temperature, by roughly 15 kJ/mol in 100 K, and these rates give no reliable activation energy."}, "known_errors": "These calculations missed their check against measurements, in every method. On 31 measured rates of molecules in water, ωB97M-V's barriers are 13 kJ/mol (17%) off on average, which is over a hundredfold in rate. It orders 49 of 53 clearly different pairs of molecules' rates rightly, but its differences are about as far off as the measured ones are large. Against 19 etch rates of Si, Ge and their compounds, each taken as one site's barrier, it's 27 kJ/mol (30%) off, and orders only 16 of 21 clear pairs rightly, so it doesn't predict selectivities. Its 22 activation energies are 30 kJ/mol (51%) too low on average. No molecule tested an oxidation, fluoride's attack on Si, or any bond of Si or Ge but Si–O, and nothing tested HfO₂, ZrO₂, a low-k film or any III–V compound but AlN. For Si–O bonds, ωB97M-V's barriers are 13 kJ/mol (19%) too high on average for four methylsiloxanes with H₃O⁺ and OH⁻, but 30 (30%) too low against six etch rates of silica. In our own tests, three new searches in place of the one, with an earlier and less thorough way of following them up, moved 102 barriers by 4 kJ/mol (6%) on average, 13 of them by over 10, and by at most 26. Converging and vibrating the structures again in a triple-zeta basis on every atom moved 21 smaller cases' barriers by 1.2 kJ/mol (1.4%) on average, and by at most 4. The forces leave out the grid's response. Adding it, on a finer grid, moved 34 structures' free energies by 0.3 kJ/mol on average (0.4% of a typical barrier), and by at most 3.", "separate_reactants": {"about": "The zero of every level is the cluster alone at 1 mol/L, and the etchant together with its waters at 18.4 mol/L, which is pure water's 55.3 shared among such clusters, each in the continuum.", "cluster": {"centre": "Si2", "centre's_charge": 1.96, "centre's_neighbours": [{"atoms": "Si2–O6", "group": "O(Si), which leaves", "length_ang": 1.619, "bond_order": 0.73, "charge": -1.02, "hydrogen_bonds_accepted": 0}, {"atoms": "Si2–O1", "group": "OH", "length_ang": 1.633, "bond_order": 0.76, "charge": -0.91, "hydrogen_bonds_accepted": 0, "angle_from_the_leaving_atom": 105}, {"atoms": "Si2–O3", "group": "OH", "length_ang": 1.636, "bond_order": 0.75, "charge": -0.91, "hydrogen_bonds_accepted": 0, "angle_from_the_leaving_atom": 112}, {"atoms": "Si2–O4", "group": "O(Si)", "length_ang": 1.619, "bond_order": 0.72, "charge": -1.02, "hydrogen_bonds_accepted": 0, "angle_from_the_leaving_atom": 111}], "highest_filled_eV": -11.099, "lowest_empty_eV": 0.637, "imaginary_modes_counted_as_real_per_cm": ["16i"]}, "etchant_with_its_waters": {"molecules": "3 H₂O", "highest_filled_eV": -11.383}}, "mechanism": "associative: the centre takes a new group, and the bond breaks afterwards", "lowest_path_found": [{"point": "the reactants' complex", "molecules": "Si₃H₈O₄ + 3 H₂O", "free_energy_at_25_C_kJ_per_mol": {"ωB97M-V": 15.9, "PBE0-D3(BJ)": 10.6, "r²SCAN-D4": 8.8, "LC-ωPBE-D3(BJ)": 18.3, "CCSD(T)": 18.9, "ωB97M-V in C-PCM": 14.8}, "energy_without_thermal_terms_by_ωB97M-V_kJ_per_mol": -42.1, "centre": "Si2", "centre's_charge": 1.94, "centre's_neighbours": [{"atoms": "Si2–O6", "group": "O(Si), which leaves", "length_ang": 1.651, "bond_order": 0.67, "charge": -1.02, "hydrogen_bonds_accepted": 1}, {"atoms": "Si2–O1", "group": "OH", "length_ang": 1.625, "bond_order": 0.78, "charge": -0.94, "hydrogen_bonds_accepted": 0, "angle_from_the_leaving_atom": 109}, {"atoms": "Si2–O3", "group": "OH", "length_ang": 1.624, "bond_order": 0.79, "charge": -0.94, "hydrogen_bonds_accepted": 0, "angle_from_the_leaving_atom": 109}, {"atoms": "Si2–O4", "group": "O(Si)", "length_ang": 1.619, "bond_order": 0.73, "charge": -1.02, "hydrogen_bonds_accepted": 0, "angle_from_the_leaving_atom": 109}]}, {"point": "saddle 1", "what": "Between the two ends of its descents, Si2–O8 forms.", "unstable_mode_per_cm": "90i", "that_mode_mostly_changes": ["Si2–O8"], "free_energy_at_25_C_kJ_per_mol": {"ωB97M-V": 58.4, "PBE0-D3(BJ)": 60.3, "r²SCAN-D4": 54.5, "LC-ωPBE-D3(BJ)": 63.6, "CCSD(T)": 66.2, "ωB97M-V in C-PCM": 58.2}, "energy_without_thermal_terms_by_ωB97M-V_kJ_per_mol": -9.1, "centre": "Si2", "centre's_charge": 1.9, "centre's_neighbours": [{"atoms": "Si2–O6", "group": "O(Si), which leaves", "length_ang": 1.636, "bond_order": 0.7, "charge": -1.01, "hydrogen_bonds_accepted": 0}, {"atoms": "Si2–O1", "group": "OH", "length_ang": 1.653, "bond_order": 0.74, "charge": -0.91, "hydrogen_bonds_accepted": 0, "angle_from_the_leaving_atom": 119}, {"atoms": "Si2–O3", "group": "OH", "length_ang": 1.665, "bond_order": 0.7, "charge": -0.88, "hydrogen_bonds_accepted": 1, "angle_from_the_leaving_atom": 115}, {"atoms": "Si2–O4", "group": "O(Si)", "length_ang": 1.683, "bond_order": 0.64, "charge": -1.03, "hydrogen_bonds_accepted": 0, "angle_from_the_leaving_atom": 100}, {"atoms": "Si2–O8", "group": "OH₂", "length_ang": 2.207, "bond_order": 0.23, "charge": -0.72, "hydrogen_bonds_accepted": 0, "angle_from_the_leaving_atom": 82}]}, {"point": "intermediate 1", "what": "an adduct", "molecules": "Si₃H₁₀O₅ + 2 H₂O", "free_energy_at_25_C_kJ_per_mol": {"ωB97M-V": 56.0, "PBE0-D3(BJ)": 57.1, "r²SCAN-D4": 50.6, "LC-ωPBE-D3(BJ)": 60.1, "CCSD(T)": 63.3, "ωB97M-V in C-PCM": 55.4}, "energy_without_thermal_terms_by_ωB97M-V_kJ_per_mol": -11.5, "centre": "Si2", "centre's_charge": 1.89, "centre's_neighbours": [{"atoms": "Si2–O6", "group": "O(Si), which leaves", "length_ang": 1.653, "bond_order": 0.68, "charge": -1.02, "hydrogen_bonds_accepted": 0}, {"atoms": "Si2–O1", "group": "OH", "length_ang": 1.673, "bond_order": 0.69, "charge": -0.88, "hydrogen_bonds_accepted": 1, "angle_from_the_leaving_atom": 116}, {"atoms": "Si2–O3", "group": "OH", "length_ang": 1.656, "bond_order": 0.73, "charge": -0.9, "hydrogen_bonds_accepted": 0, "angle_from_the_leaving_atom": 120}, {"atoms": "Si2–O4", "group": "O(Si)", "length_ang": 1.697, "bond_order": 0.61, "charge": -1.03, "hydrogen_bonds_accepted": 0, "angle_from_the_leaving_atom": 97}, {"atoms": "Si2–O8", "group": "OH₂", "length_ang": 2.059, "bond_order": 0.31, "charge": -0.71, "hydrogen_bonds_accepted": 0, "angle_from_the_leaving_atom": 82}]}, {"point": "saddle 2", "what": "Between the two ends of its descents, H23 moves from O3 to O10.", "unstable_mode_per_cm": "476i", "that_mode_mostly_changes": ["O10–H23", "O3–H23"], "free_energy_at_25_C_kJ_per_mol": {"ωB97M-V": 88.4, "PBE0-D3(BJ)": 82.3, "r²SCAN-D4": 72.7, "LC-ωPBE-D3(BJ)": 87.4, "CCSD(T)": 100.4, "ωB97M-V in C-PCM": 91.9}, "energy_without_thermal_terms_by_ωB97M-V_kJ_per_mol": 22.9, "note": "By ωB97M-V, with the thermal terms, it lies under a neighbouring minimum, and so is no barrier from that side.", "centre": "Si2", "centre's_charge": 1.88, "centre's_neighbours": [{"atoms": "Si2–O6", "group": "O(Si), which leaves", "length_ang": 1.754, "bond_order": 0.56, "charge": -1.05, "hydrogen_bonds_accepted": 0}, {"atoms": "Si2–O1", "group": "OH", "length_ang": 1.681, "bond_order": 0.71, "charge": -0.92, "hydrogen_bonds_accepted": 0, "angle_from_the_leaving_atom": 92}, {"atoms": "Si2–O3", "group": "OH₂", "length_ang": 1.75, "bond_order": 0.55, "charge": -0.76, "hydrogen_bonds_accepted": 0, "angle_from_the_leaving_atom": 87}, {"atoms": "Si2–O4", "group": "O(Si)", "length_ang": 1.673, "bond_order": 0.65, "charge": -1.01, "hydrogen_bonds_accepted": 0, "angle_from_the_leaving_atom": 91}, {"atoms": "Si2–O8", "group": "OH", "length_ang": 1.753, "bond_order": 0.56, "charge": -0.89, "hydrogen_bonds_accepted": 1, "angle_from_the_leaving_atom": 176}], "other_changing_bonds": [{"atoms": "O3–H23", "length_ang": 1.202, "bond_order": 0.41}, {"atoms": "O10–H23", "length_ang": 1.209, "bond_order": 0.41}]}, {"point": "intermediate 2", "what": "an adduct", "molecules": "Si₃H₉O₅⁻ + H₃O⁺ + H₂O", "free_energy_at_25_C_kJ_per_mol": {"ωB97M-V": 90.6, "PBE0-D3(BJ)": 86.5, "r²SCAN-D4": 75.2, "LC-ωPBE-D3(BJ)": 91.1, "CCSD(T)": 102.0, "ωB97M-V in C-PCM": 98.1}, "energy_without_thermal_terms_by_ωB97M-V_kJ_per_mol": 17.8, "centre": "Si2", "centre's_charge": 1.86, "centre's_neighbours": [{"atoms": "Si2–O6", "group": "O(Si), which leaves", "length_ang": 1.776, "bond_order": 0.52, "charge": -1.01, "hydrogen_bonds_accepted": 1}, {"atoms": "Si2–O1", "group": "OH", "length_ang": 1.682, "bond_order": 0.69, "charge": -0.91, "hydrogen_bonds_accepted": 0, "angle_from_the_leaving_atom": 91}, {"atoms": "Si2–O3", "group": "OH", "length_ang": 1.682, "bond_order": 0.69, "charge": -0.91, "hydrogen_bonds_accepted": 0, "angle_from_the_leaving_atom": 89}, {"atoms": "Si2–O4", "group": "O(Si)", "length_ang": 1.751, "bond_order": 0.56, "charge": -1.04, "hydrogen_bonds_accepted": 0, "angle_from_the_leaving_atom": 177}, {"atoms": "Si2–O9", "group": "OH", "length_ang": 1.728, "bond_order": 0.59, "charge": -0.82, "hydrogen_bonds_accepted": 1, "angle_from_the_leaving_atom": 88}]}, {"point": "saddle 3", "what": "Between the two ends of its descents, Si2–O6 breaks, H19 moves from O8 to O6 and H23 moves from O10 to O8.", "unstable_mode_per_cm": "578i", "that_mode_mostly_changes": ["O10–H23", "O8–H23"], "free_energy_at_25_C_kJ_per_mol": {"ωB97M-V": 89.8, "PBE0-D3(BJ)": 83.9, "r²SCAN-D4": 72.0, "LC-ωPBE-D3(BJ)": 89.6, "CCSD(T)": 102.6, "ωB97M-V in C-PCM": 97.7}, "energy_without_thermal_terms_by_ωB97M-V_kJ_per_mol": 21.9, "note": "By ωB97M-V, with the thermal terms, it lies under a neighbouring minimum, and so is no barrier from that side.", "centre": "Si2", "centre's_charge": 1.86, "centre's_neighbours": [{"atoms": "Si2–O6", "group": "O(Si), which leaves", "length_ang": 1.802, "bond_order": 0.49, "charge": -1.0, "hydrogen_bonds_accepted": 1}, {"atoms": "Si2–O1", "group": "OH", "length_ang": 1.683, "bond_order": 0.69, "charge": -0.91, "hydrogen_bonds_accepted": 0, "angle_from_the_leaving_atom": 90}, {"atoms": "Si2–O3", "group": "OH", "length_ang": 1.683, "bond_order": 0.69, "charge": -0.91, "hydrogen_bonds_accepted": 0, "angle_from_the_leaving_atom": 88}, {"atoms": "Si2–O4", "group": "O(Si)", "length_ang": 1.753, "bond_order": 0.56, "charge": -1.04, "hydrogen_bonds_accepted": 0, "angle_from_the_leaving_atom": 179}, {"atoms": "Si2–O9", "group": "OH", "length_ang": 1.71, "bond_order": 0.63, "charge": -0.86, "hydrogen_bonds_accepted": 1, "angle_from_the_leaving_atom": 88}], "other_changing_bonds": [{"atoms": "O6–H19", "length_ang": 1.566, "bond_order": 0.16}, {"atoms": "O8–H19", "length_ang": 1.022, "bond_order": 0.67}, {"atoms": "O8–H23", "length_ang": 1.209, "bond_order": 0.42}, {"atoms": "O10–H23", "length_ang": 1.209, "bond_order": 0.42}]}, {"point": "the products' complex", "molecules": "Si₂H₆O₄ + SiH₄O + 2 H₂O", "free_energy_at_25_C_kJ_per_mol": {"ωB97M-V": 30.6, "PBE0-D3(BJ)": 24.5, "r²SCAN-D4": 21.0, "LC-ωPBE-D3(BJ)": 34.3, "CCSD(T)": 34.6, "ωB97M-V in C-PCM": 30.7}, "energy_without_thermal_terms_by_ωB97M-V_kJ_per_mol": -29.6, "centre": "Si2", "centre's_charge": 1.95, "centre's_neighbours": [{"atoms": "Si2–O6", "group": "OH(Si), which leaves", "length_ang": 3.678, "bond_order": 0, "charge": -0.88, "hydrogen_bonds_accepted": 2}, {"atoms": "Si2–O1", "group": "OH", "length_ang": 1.629, "bond_order": 0.77, "charge": -0.94, "hydrogen_bonds_accepted": 0}, {"atoms": "Si2–O3", "group": "OH", "length_ang": 1.653, "bond_order": 0.7, "charge": -0.89, "hydrogen_bonds_accepted": 1}, {"atoms": "Si2–O4", "group": "O(Si)", "length_ang": 1.617, "bond_order": 0.73, "charge": -1.02, "hydrogen_bonds_accepted": 0}, {"atoms": "Si2–O10", "group": "OH", "length_ang": 1.629, "bond_order": 0.76, "charge": -0.93, "hydrogen_bonds_accepted": 0}], "imaginary_modes_counted_as_real_per_cm": ["16i"]}], "barrier": {"at_25_C_kJ_per_mol": {"ωB97M-V": 90.6, "PBE0-D3(BJ)": 86.5, "r²SCAN-D4": 75.2, "LC-ωPBE-D3(BJ)": 91.1, "CCSD(T)": 102.6, "ωB97M-V in C-PCM": 98.1}, "range_over_the_methods_kJ_per_mol": 27.4, "that_range_as_percent_of_ωB97M-V's_barrier": 30, "by_ωB97M-V_it_runs": "from the separate reactants to intermediate 2", "its_parts_by_ωB97M-V_kJ_per_mol": {"energy_in_a_vacuum": 22.8, "the_continuum": -5.0, "zero_point_energy": 16.3, "thermal_enthalpy": -9.5, "minus_T_times_entropy": 65.9}, "the_same_rise_by_the_structures'_B3LYP-D4_kJ_per_mol": 100.7}, "rates": [{"celsius": 25, "barrier_by_ωB97M-V_kJ_per_mol": 90.6, "log10_of_the_rate_per_second_in_pure_water": {"ωB97M-V": -3.1, "PBE0-D3(BJ)": -2.4, "r²SCAN-D4": -0.4, "LC-ωPBE-D3(BJ)": -3.2, "CCSD(T)": -5.2, "ωB97M-V in C-PCM": -4.4}}, {"celsius": 80, "barrier_by_ωB97M-V_kJ_per_mol": 102.1, "log10_of_the_rate_per_second_in_pure_water": {"ωB97M-V": -2.2, "PBE0-D3(BJ)": -1.6, "r²SCAN-D4": 0.0, "LC-ωPBE-D3(BJ)": -2.3, "CCSD(T)": -4.1, "ωB97M-V in C-PCM": -3.4}}, {"celsius": 160, "barrier_by_ωB97M-V_kJ_per_mol": 119.2, "log10_of_the_rate_per_second_in_pure_water": {"ωB97M-V": -1.4, "PBE0-D3(BJ)": -0.9, "r²SCAN-D4": 0.5, "LC-ωPBE-D3(BJ)": -1.4, "CCSD(T)": -3.0, "ωB97M-V in C-PCM": -2.4}}], "another_path": {"mechanism": "associative: the centre takes a new group, and the bond breaks afterwards", "points": ["the reactants' complex", "saddle 1", "intermediate 1", "saddle 2", "intermediate 2", {"point": "saddle 4", "what": "Between the two ends of its descents, H19 moves from O8 to O6 and H23 moves from O10 to O8.", "unstable_mode_per_cm": "572i", "that_mode_mostly_changes": ["O8–H23", "O10–H23"], "free_energy_at_25_C_kJ_per_mol": {"ωB97M-V": 94.7, "PBE0-D3(BJ)": 88.5, "r²SCAN-D4": 76.3, "LC-ωPBE-D3(BJ)": 94.2, "CCSD(T)": 107.5, "ωB97M-V in C-PCM": 102.2}, "energy_without_thermal_terms_by_ωB97M-V_kJ_per_mol": 27.6, "centre": "Si2", "centre's_charge": 1.85, "centre's_neighbours": [{"atoms": "Si2–O6", "group": "O(Si), which leaves", "length_ang": 1.785, "bond_order": 0.5, "charge": -1.0, "hydrogen_bonds_accepted": 1}, {"atoms": "Si2–O1", "group": "OH", "length_ang": 1.683, "bond_order": 0.69, "charge": -0.92, "hydrogen_bonds_accepted": 0, "angle_from_the_leaving_atom": 88}, {"atoms": "Si2–O3", "group": "OH", "length_ang": 1.685, "bond_order": 0.69, "charge": -0.9, "hydrogen_bonds_accepted": 0, "angle_from_the_leaving_atom": 88}, {"atoms": "Si2–O4", "group": "O(Si)", "length_ang": 1.764, "bond_order": 0.56, "charge": -1.04, "hydrogen_bonds_accepted": 0, "angle_from_the_leaving_atom": 178}, {"atoms": "Si2–O9", "group": "OH", "length_ang": 1.71, "bond_order": 0.62, "charge": -0.86, "hydrogen_bonds_accepted": 1, "angle_from_the_leaving_atom": 89}], "other_changing_bonds": [{"atoms": "O6–H19", "length_ang": 1.568, "bond_order": 0.16}, {"atoms": "O8–H19", "length_ang": 1.022, "bond_order": 0.67}, {"atoms": "O8–H23", "length_ang": 1.221, "bond_order": 0.41}, {"atoms": "O10–H23", "length_ang": 1.198, "bond_order": 0.43}]}, {"point": "intermediate 3", "what": "an adduct", "molecules": "Si₃H₁₀O₅ + 2 H₂O", "free_energy_at_25_C_kJ_per_mol": {"ωB97M-V": 78.2, "PBE0-D3(BJ)": 79.5, "r²SCAN-D4": 73.3, "LC-ωPBE-D3(BJ)": 81.4, "CCSD(T)": 86.7, "ωB97M-V in C-PCM": 77.9}, "energy_without_thermal_terms_by_ωB97M-V_kJ_per_mol": 10.0, "centre": "Si2", "centre's_charge": 1.88, "centre's_neighbours": [{"atoms": "Si2–O6", "group": "OH(Si), which leaves", "length_ang": 1.981, "bond_order": 0.33, "charge": -0.84, "hydrogen_bonds_accepted": 0}, {"atoms": "Si2–O1", "group": "OH", "length_ang": 1.713, "bond_order": 0.64, "charge": -0.93, "hydrogen_bonds_accepted": 0, "angle_from_the_leaving_atom": 176}, {"atoms": "Si2–O3", "group": "OH", "length_ang": 1.679, "bond_order": 0.68, "charge": -0.88, "hydrogen_bonds_accepted": 1, "angle_from_the_leaving_atom": 84}, {"atoms": "Si2–O4", "group": "O(Si)", "length_ang": 1.657, "bond_order": 0.65, "charge": -1.01, "hydrogen_bonds_accepted": 0, "angle_from_the_leaving_atom": 82}, {"atoms": "Si2–O8", "group": "OH", "length_ang": 1.666, "bond_order": 0.72, "charge": -0.91, "hydrogen_bonds_accepted": 0, "angle_from_the_leaving_atom": 83}]}, {"point": "saddle 5", "what": "Between the two ends of its descents, Si2–O6 breaks.", "unstable_mode_per_cm": "121i", "that_mode_mostly_changes": ["Si2–O6"], "free_energy_at_25_C_kJ_per_mol": {"ωB97M-V": 78.3, "PBE0-D3(BJ)": 81.2, "r²SCAN-D4": 75.0, "LC-ωPBE-D3(BJ)": 83.8, "CCSD(T)": 87.0, "ωB97M-V in C-PCM": 77.3}, "energy_without_thermal_terms_by_ωB97M-V_kJ_per_mol": 12.2, "centre": "Si2", "centre's_charge": 1.9, "centre's_neighbours": [{"atoms": "Si2–O6", "group": "OH(Si), which leaves", "length_ang": 2.237, "bond_order": 0.21, "charge": -0.86, "hydrogen_bonds_accepted": 0}, {"atoms": "Si2–O1", "group": "OH", "length_ang": 1.685, "bond_order": 0.68, "charge": -0.93, "hydrogen_bonds_accepted": 0, "angle_from_the_leaving_atom": 176}, {"atoms": "Si2–O3", "group": "OH", "length_ang": 1.665, "bond_order": 0.7, "charge": -0.88, "hydrogen_bonds_accepted": 1, "angle_from_the_leaving_atom": 81}, {"atoms": "Si2–O4", "group": "O(Si)", "length_ang": 1.639, "bond_order": 0.68, "charge": -1.01, "hydrogen_bonds_accepted": 0, "angle_from_the_leaving_atom": 79}, {"atoms": "Si2–O8", "group": "OH", "length_ang": 1.652, "bond_order": 0.74, "charge": -0.91, "hydrogen_bonds_accepted": 0, "angle_from_the_leaving_atom": 79}]}, "the products' complex"], "barrier_at_25_C_kJ_per_mol": {"ωB97M-V": 94.7, "PBE0-D3(BJ)": 88.5, "r²SCAN-D4": 76.3, "LC-ωPBE-D3(BJ)": 94.2, "CCSD(T)": 107.5, "ωB97M-V in C-PCM": 102.2}}, "net_reaction": {"about": "That bond's reaction with the neutral reagent, between separate molecules in the continuum with no explicit water, each at 1 mol/L but for water, which is pure. Against eight measured equilibria, ωB97M-V's net reactions are 28 kJ/mol (109%) too favourable for the four in which HF replaces a borate's OH, and 6 (47%) off on average for the rest.", "smiles": "O + O[Si](O)(O[SiH3])O[SiH3] >> O[SiH3] + O[Si](O)(O)O[SiH3]", "free_energy_at_25_C_kJ_per_mol": {"ωB97M-V": 6.2, "PBE0-D3(BJ)": 7.0, "r²SCAN-D4": 5.2, "LC-ωPBE-D3(BJ)": 8.9, "CCSD(T)": 8.4, "ωB97M-V in C-PCM": 6.6}, "energy_without_thermal_terms_by_ωB97M-V_kJ_per_mol": 19.2}, "other_saddles_or_held_points": {"about": "These are the structures' own B3LYP-D4 energies, with no thermal terms, above the reactants' complex. None is on the paths above.", "list": [{"between": ["intermediate 2", "an adduct"], "is_a_saddle": true, "energy_kJ_per_mol": 90.3, "changing_bonds_ang": ["O–H 1.55", "O–H 1.18", "O–H 1.24", "O–H 1.02"]}]}, "starts_in_the_search": 10562, "series": ["Si–OSiH₃, with OH or OSiH₃ on the centre, in which what changes is the number of OSiH₃ groups on the centre", "Si(OSiH₃)–OSiH₃, with OH or F on the centre, in which what changes is the number of F groups on the centre", "Si(OSiH₃)(OH)₂–OSiH₃ with each etchant"], "structures_ang": {"the separate cluster": ["O -2.441 0.734 0.450", "Si -0.810 0.674 0.385", "O -0.113 2.071 0.872", "O -0.294 0.429 -1.129", "Si 0.935 0.482 -2.228", "O -0.396 -0.566 1.340", "Si 0.429 -1.984 1.510", "H -2.897 1.464 0.005", "H -0.295 2.407 1.763", "H 0.892 1.777 -2.947", "H 2.237 0.339 -1.533", "H 0.745 -0.633 -3.183", "H 1.373 -1.848 2.644", "H 1.174 -2.278 0.263", "H -0.540 -3.069 1.789"], "the reactants' complex": ["O 0.727 -0.912 -1.363", "Si -0.200 -0.920 -0.028", "O -1.790 -0.772 -0.325", "O 0.021 -2.332 0.731", "Si 0.875 -3.715 0.989", "O 0.278 0.303 0.972", "Si 0.863 0.472 2.517", "O -0.180 2.705 -0.549", "O 0.844 1.386 -2.750", "O -2.670 1.644 -1.111", "H 0.773 -0.087 -1.920", "H -2.145 0.104 -0.639", "H 1.690 -3.557 2.217", "H 1.761 -3.989 -0.167", "H -0.083 -4.830 1.165", "H 1.128 1.913 2.720", "H 2.114 -0.308 2.670", "H -0.143 -0.006 3.494", "H 0.072 2.044 0.126", "H 0.060 3.570 -0.185", "H 0.498 2.001 -2.063", "H 0.196 1.420 -3.470", "H -1.854 2.177 -0.966", "H -2.835 1.689 -2.065"], "saddle 1": ["O -0.524 2.504 -0.580", "Si -0.653 0.936 -0.071", "O -1.532 -0.127 -1.003", "O -1.758 1.148 1.181", "Si -1.756 0.841 2.792", "O 0.585 0.273 0.769", "Si 2.205 0.326 1.038", "O 0.769 0.743 -1.748", "O 1.610 -1.735 -2.346", "O -0.659 -2.761 -1.251", "H -1.079 3.111 -0.068", "H -2.430 -0.255 -0.656", "H -0.656 1.566 3.477", "H -1.610 -0.611 3.064", "H -3.053 1.305 3.342", "H 2.908 -0.646 0.169", "H 2.434 -0.036 2.457", "H 2.732 1.689 0.784", "H 1.072 -0.175 -1.997", "H 0.451 1.152 -2.567", "H 2.363 -1.929 -1.767", "H 0.851 -2.244 -1.965", "H -1.034 -1.854 -1.176", "H -1.237 -3.223 -1.878"], "intermediate 1": ["O -0.936 0.966 0.434", "Si 0.344 -0.072 0.148", "O 0.191 -1.283 -0.970", "O 0.083 -1.065 1.499", "Si -0.107 -2.655 1.828", "O 1.841 0.479 0.582", "Si 2.769 0.234 1.924", "O 0.680 1.128 -1.492", "O -1.247 1.424 -3.261", "O -3.081 1.343 -1.271", "H -1.383 0.753 1.269", "H 0.379 -1.071 -1.895", "H -0.160 -2.814 3.302", "H -1.370 -3.183 1.248", "H 1.024 -3.464 1.304", "H 3.097 -1.202 2.099", "H 2.090 0.734 3.144", "H 4.023 0.996 1.719", "H 1.011 2.011 -1.265", "H -0.050 1.254 -2.176", "H -1.333 0.642 -3.828", "H -2.029 1.397 -2.651", "H -3.488 2.200 -1.073", "H -2.348 1.247 -0.618"], "saddle 2": ["O 1.223 2.299 0.188", "Si 0.683 0.710 0.086", "O 0.672 -0.281 1.528", "O 0.143 -0.002 -1.327", "Si -1.187 0.035 -2.286", "O 2.311 0.122 -0.198", "Si 2.937 -0.705 -1.458", "O -0.942 1.241 0.474", "O -3.021 -0.207 1.260", "O -1.178 -1.161 2.799", "H 2.179 2.369 0.051", "H 1.469 -0.823 1.641", "H -2.343 -0.638 -1.644", "H -0.848 -0.696 -3.532", "H -1.571 1.425 -2.638", "H 4.390 -0.887 -1.194", "H 2.338 -2.057 -1.619", "H 2.804 0.020 -2.749", "H -0.972 1.999 1.075", "H -2.297 0.351 0.853", "H -3.307 -0.812 0.558", "H -2.003 -0.874 2.278", "H -0.249 -0.695 2.181", "H -1.232 -0.737 3.672"], "intermediate 2": ["O 1.111 0.830 -1.177", "Si -0.222 -0.130 -0.820", "O -0.567 -1.562 -1.633", "O -1.216 0.802 -1.919", "Si -0.984 2.101 -2.872", "O 0.729 -1.057 0.359", "Si 0.677 -2.652 0.738", "O 1.856 0.350 2.349", "O -1.266 0.334 0.477", "O -0.605 0.697 2.815", "H 1.918 0.556 -0.719", "H -1.154 -1.427 -2.390", "H 0.034 1.861 -3.931", "H -0.571 3.308 -2.105", "H -2.272 2.415 -3.548", "H 1.446 -2.826 1.999", "H 1.308 -3.507 -0.299", "H -0.708 -3.134 0.975", "H 1.600 -0.156 1.530", "H 2.294 1.158 2.037", "H -1.965 0.941 0.191", "H -0.939 0.509 1.798", "H 0.428 0.610 2.758", "H -0.932 -0.020 3.388"], "saddle 3": ["O 1.060 0.833 -1.070", "Si -0.275 -0.150 -0.776", "O -0.546 -1.578 -1.623", "O -1.237 0.777 -1.911", "Si -0.979 2.075 -2.857", "O 0.682 -1.107 0.414", "Si 0.757 -2.738 0.607", "O 1.683 0.236 2.370", "O -1.341 0.267 0.495", "O -0.535 1.056 2.820", "H 1.861 0.555 -0.606", "H -1.102 -1.448 -2.404", "H 0.082 1.843 -3.874", "H -0.607 3.288 -2.078", "H -2.242 2.377 -3.584", "H 1.521 -2.979 1.860", "H 1.477 -3.417 -0.499", "H -0.584 -3.356 0.764", "H 1.404 -0.304 1.548", "H 2.267 0.949 2.061", "H -2.056 0.837 0.172", "H -0.945 0.738 1.942", "H 0.613 0.696 2.692", "H -0.957 0.549 3.535"], "the products' complex": ["O 0.625 -1.193 -1.627", "Si -0.806 -0.750 -0.987", "O -1.215 0.784 -1.449", "O -1.928 -1.795 -1.497", "Si -2.339 -3.271 -2.101", "O 1.008 1.087 1.632", "Si 1.453 1.295 3.222", "O 2.659 0.064 -0.383", "O -0.234 2.854 0.136", "O -0.816 -0.740 0.642", "H 1.432 -0.747 -1.250", "H -1.168 1.009 -2.391", "H -3.221 -3.955 -1.127", "H -3.063 -3.076 -3.379", "H -1.121 -4.083 -2.332", "H 2.458 2.379 3.345", "H 0.271 1.631 4.054", "H 2.035 0.007 3.658", "H -0.959 3.314 0.586", "H 3.032 0.805 -0.884", "H 2.176 0.479 0.367", "H -0.670 2.206 -0.464", "H -0.172 -0.146 1.094", "H 0.563 1.843 1.137"], "saddle 4": ["O 1.239 1.138 -0.519", "Si -0.055 0.067 -0.631", "O -0.067 -1.198 -1.745", "O -0.982 1.135 -1.685", "Si -1.019 1.816 -3.157", "O 0.832 -1.007 0.487", "Si 0.835 -2.648 0.557", "O 1.591 0.156 2.649", "O -1.301 0.177 0.535", "O -0.745 0.608 3.022", "H 1.085 1.980 -0.969", "H -0.594 -1.045 -2.540", "H -0.974 0.785 -4.234", "H 0.137 2.734 -3.365", "H -2.271 2.600 -3.315", "H 1.401 -3.018 1.881", "H 1.688 -3.264 -0.490", "H -0.532 -3.222 0.462", "H 1.435 -0.287 1.742", "H 2.083 0.978 2.484", "H -2.022 0.746 0.225", "H -1.057 0.416 2.069", "H 0.436 0.421 2.942", "H -1.142 -0.068 3.597"], "intermediate 3": ["O -2.241 -0.563 -1.312", "Si -0.902 -0.152 -0.324", "O 0.081 -1.456 -0.715", "O -0.628 1.285 -1.103", "Si -1.245 2.122 -2.380", "O 0.652 0.452 0.745", "Si 1.611 1.777 0.348", "O -1.661 -0.191 1.158", "O 1.259 -3.115 1.134", "O 1.313 -0.974 2.772", "H -2.679 -1.405 -1.127", "H -0.316 -2.035 -1.383", "H -2.660 2.493 -2.141", "H -0.432 3.354 -2.512", "H -1.144 1.335 -3.633", "H 2.170 1.632 -1.010", "H 2.712 1.740 1.340", "H 0.869 3.045 0.496", "H 0.597 -1.040 3.423", "H -2.598 -0.433 1.104", "H 0.878 -2.552 0.417", "H 2.136 -3.376 0.815", "H 0.893 -0.091 1.581", "H 1.335 -1.853 2.308"], "saddle 5": ["O -2.273 -0.682 -1.409", "Si -0.975 -0.230 -0.434", "O 0.129 -1.430 -0.766", "O -0.695 1.232 -1.121", "Si -1.263 2.160 -2.359", "O 0.751 0.510 0.783", "Si 1.638 1.850 0.353", "O -1.629 -0.277 1.082", "O 1.008 -3.141 1.232", "O 1.467 -0.988 2.816", "H -2.682 -1.543 -1.247", "H -0.146 -2.007 -1.497", "H -2.677 2.536 -2.121", "H -0.426 3.380 -2.402", "H -1.153 1.437 -3.648", "H 2.154 1.718 -1.027", "H 2.786 1.921 1.294", "H 0.840 3.089 0.480", "H 0.818 -0.968 3.536", "H -2.564 -0.533 1.096", "H 0.727 -2.572 0.478", "H 1.817 -3.581 0.930", "H 1.020 -0.026 1.591", "H 1.330 -1.858 2.360"]}, "run_times": ["search by a learned potential (OrbMol-v2) plus a model of solvation (24 atoms): 486 s on 32 vCPUs (AMD EPYC).", "convergence of saddles, with the descents to their ends, by B3LYP-D4 in C-PCM water, in PySCF, 11 runs (24 atoms): 228 to 985 s each on 8 vCPUs (AMD EPYC, Intel Xeon).", "relaxation of the lowest candidates by B3LYP-D4 in C-PCM water, in PySCF, 6 runs (24 atoms): 51 to 433 s each on 8 vCPUs (AMD EPYC, Intel Xeon).", "vibrations by B3LYP-D4 in C-PCM water, in PySCF, 11 runs (15 to 24 atoms): 145 to 847 s each on 16 vCPUs (AMD EPYC, Intel Xeon).", "def2-TZVPD single points in PySCF, in four functionals in SMD water, and in ωB97M-V also in C-PCM and a vacuum, 20 runs (3 to 24 atoms): 18 to 1,020 s each on 4 vCPUs (AMD EPYC, Intel Xeon).", "search by a learned potential (OrbMol-v2) plus a model of solvation, 3 runs (9 to 15 atoms): 74 to 269 s each on 16 vCPUs (AMD EPYC).", "relaxation of the lowest candidates by B3LYP-D4 in C-PCM water, in PySCF, 5 runs (3 to 15 atoms): 17 to 315 s each on 4 vCPUs (AMD EPYC, Intel Xeon).", "vibrations by B3LYP-D4 in C-PCM water, in PySCF, 4 runs (3 to 12 atoms): 7 to 177 s each on 4 vCPUs (AMD EPYC, Intel Xeon).", "search by a learned potential (OrbMol-v2) plus a model of solvation, 2 runs (3 to 6 atoms): 10 to 18 s each on 4 vCPUs (AMD EPYC)."]}